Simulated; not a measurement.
{"formula": "K2CeScS4", "space_group": "P2/m", "property": "Bader charges", "method": {"name": "r²SCAN+rVV10, with Bader's analysis of the density", "program": "our DFT code", "known_error": "In our tests on over 100 crystals, our DFT code's and VASP's mean charges of an element differed by 0.01 e in the median, and by about 0.3 e at most, in perchlorates, where our DFT code's match a calculation with all the electrons."}, "notes": ["A Bader charge is not an oxidation state: in a salt it's usually smaller, and in an alloy it also counts how the atoms share the space.", "Our own script averages the atoms' charges, and gives any maximum of the density on a bond between two like atoms of a non-metal or metalloid to those atoms.", "The remaining notes are on the crystal's structure and ground state.", "r²SCAN leaves the 4f electron of trivalent Ce at the Fermi level, which can make an insulator a metal. A partly filled 4f shell has several states in r²SCAN, and a calculation can end in one that is up to 0.1 eV per atom above the lowest.", "Beside the open 4f shell of trivalent Ce, Eu or Yb, the gap in r²SCAN+rVV10 usually opens at the 4f levels, and was 4 to 8 times too narrow in our tests on five oxides.", "r²SCAN+rVV10 can choose the wrong magnetic order, or give one to a crystal that really has none."], "caution": "The crystal's structure or ground state is in some doubt; see the notes after the results.", "structure": {"cell": {"a": 6.97, "b": 4.017, "c": 7.605, "beta": 107.61}, "sites": [["K", "1a", 0, 0, 0], ["K", "1e", 0.5, 0.5, 0], ["Ce", "1f", 0, 0.5, 0.5], ["Sc", "1g", 0.5, 0, 0.5], ["S", "2m", 0.2567, 0, 0.7055], ["S", "2n", 0.2856, 0.5, 0.3027]], "relaxed_in": "r²SCAN+rVV10", "starting_structure": "a calculated one from the Alexandria database"}, "values": {"mean_charges_e": {"K": 0.8, "Ce": 1.86, "Sc": 1.9, "S": -1.34}, "mean_basin_volumes_Å3": {"K": 20.8, "Ce": 20.0, "Sc": 10.8, "S": 32.6}}, "ground_state": {"method": "r²SCAN+rVV10", "program": "our DFT code", "energy_above_hull_meV_per_atom": 35, "magnetic_order": "ferromagnetic", "kind_of_order_is_decided_in_this_method": false}, "notes_on_the_results": {"notes": ["The remaining notes are on the crystal's structure and ground state.", "The magnetic order is undecided, since the lowest states are too close to rank with confidence.", "The gap depends on the order: in r²SCAN+rVV10 and on the same k-points, another state, with opposed spins and no net moment, has a gap that is 0.05 eV wider."]}, "run_times": {"this_property": ["Our DFT code, r²SCAN+rVV10 single point with Bader charges (8 atoms, 256 k-points, spin-polarised): 92 s on 16 vCPUs (Intel Xeon)."]}}